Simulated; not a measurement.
{"property": "hyperfine couplings of a paramagnetic defect, as ESR and ENDOR would see them", "host": "wurtzite AlN", "formula": "AlN", "defect": "an interstitial H next to an interstitial H", "symbol": "H_i–H_i", "charge": -1, "spin_S": "1/2", "method": "Every coupling is calculated by DFT, and not measured, in the plane-wave PAW program VASP 6.6.1 (a patched build), with the tensors as in Szász, Hornos, Marsman and Gali (Phys. Rev. B 88, 075202). Each is under its method's name: the screened hybrid HSE06; DD-PBE0, an unscreened hybrid with a share of 1/ε∞ = 0.236 of exact exchange (with ε∞ from r²SCAN in our DFT code); the meta-GGA r²SCAN; or the GGA PBEsol. With less exact exchange a trapped carrier tends to spread further. The cell has 160 sites, on r²SCAN's lattice from our DFT code, with the Γ point alone, a cutoff of 400 eV and the PAW files Al_GW, H and N. The starting structure and the spin came from an earlier search over sites, shapes and spins, in r²SCAN and HSE06 in our DFT code. HSE06 relaxed it at that spin, aiming at forces under 0.05 eV/Å. Each method was then made self-consistent at that one structure and spin, from HSE06's orbitals. To show the one k-point's error, which is probably smaller in the hybrids, PBEsol was also run on a 2×2×2 Monkhorst–Pack mesh. The contact term includes VASP's perturbative term for the core's polarisation at N, which VASP finds with a GGA's potential in every method. It leaves out the frozen core's polarisation at Al. The calculation is scalar-relativistic, with no spin–orbit coupling, and so has no g shift and no orbital term. It has no vibrations either. Nuclear spins, moments and abundances are from EasySpin's table, after Stone (IAEA INDC(NDS)-0658 and 0650).", "lab_check": "For nuclei other than transition-metal guests' own, the method passed its check against 73 measured couplings of 45 centres: HSE06's median error in a coupling's size was 7%, with 65 within 30%. DD-PBE0's was 7%, r²SCAN's 10% and PBEsol's 19%. HSE06's median error in 16 measured quadrupole couplings' sizes was 8%, and 58 of 71 centres had the point group of their source's model. Signs weren't checked, and many of the measured values were read from abstracts or from others' tables. Another 8 measured centres have no finished calculation.", "known_error": "In tests in HSE06 on a few centres, the largest coupling of the atom with the most spin changed by up to 7% in a cell twice as large (5 centres, in SiC, AlN, Si₃N₄ and HfO₂), by up to 3% with a higher cutoff and finer grids (9 centres), and by under 1% when relaxed further (10). In the first two of those tests, weaker couplings changed by up to 11% and 6%. All of those were at the Γ point. For five more centres in smaller cells of InGaZnO₄, In₂O₃ and ZnO, three of them at a mean-value point, the higher cutoff and finer grids changed none by over 4%. In narrower gaps the spin reaches further, and the errors are larger: for Se⁺ in Si, in PBEsol, 512 sites on a mesh changed the nearest Si's coupling by about 20%, and a weaker one by over a factor of two. Each PAW file was tested on a few small radicals or free ions, against all-electron X2C in PySCF in the same functional, with the coupling's operator by our own code. Each isotope below has VASP's error in a for the worst test with s-like spin, and for the worst with pure p or d spin, whose a comes from polarisation alone, where there was such a test. Those errors are percentages of the all-electron HSE06 value, and a positive one lies on the side away from zero. With p or d spin, much of r²SCAN's and PBEsol's difference from HSE06 in a is this error in the core's treatment, so b and the atoms' spins compare the functionals more fairly. The field gradients weren't tested in that way. Quadrupole couplings of B, Zn, Ga, Ge and In may be somewhat off. Searching 61 defects again, with three times the random moves, found a lower state at 7 of their 183 stable charges (4%).", "definitions": "Couplings are for H = S·A·I, with the state's whole spin S, and include the sign of the isotope's magnetic moment. The isotropic part a is the contact term. The axial part b is half of the dipolar principal value of largest size, so an axial tensor has a + 2b along its axis and a − b across it. At g = 2, 28.0 MHz splits a line by 1 mT. Vzz is the electric field gradient's principal value of largest size, and η is |Vxx − Vyy|/|Vzz|. In the methods other than HSE06, b and Vzz are from the principal values whose axes lie nearest to HSE06's. An atom's spin is the net spin, in electrons, of all the space that is nearer to it than to any other atom, so a vacancy's is shared among its neighbours. The parts by angular momentum are those within its PAW sphere, which misses much of a diffuse orbital and can take in some of a neighbour's. Places are in Å from the defect's middle. They and the axes are in the Cartesian frame of the primitive cell below. A small v is a vacancy.", "notes": ["In the search this charge was never the lowest, at any Fermi level in the gap, so it would be seen only out of equilibrium, as after light or irradiation.", "A list of an atom's neighbours stops at twelve, so more can lie within its range of lengths.", "The quadrupole coupling of Al may be somewhat too small, through its PAW file."], "structure_in_HSE06": {"in_words": "One H lies between the sites, with 3 Al at 1.75 to 1.76 Å. One H lies between the sites, with 6 Al at 2.00 to 2.35 Å, 5 N at 2.14 to 2.36 Å and 1 H at 2.22 Å. Those two atoms are 2.22 Å apart.", "atoms_as_element_x_y_z_spin": ["H 0.00 0.00 1.11 0.00", "H 0.00 0.00 -1.11 0.51", "Al 1.44 -0.83 0.55 0.00", "Al 0.00 1.66 0.55 0.00", "Al -1.44 -0.83 0.55 0.00", "Al 0.00 -1.79 -2.01 0.00", "Al 1.55 0.90 -2.01 0.00", "Al -1.55 0.90 -2.01 0.00", "N 1.64 0.96 -0.14 0.08", "N 0.00 -1.90 -0.14 0.08", "N -1.65 0.95 -0.14 0.08", "N 1.58 -0.91 2.47 0.00", "N -1.59 -0.91 2.47 0.00", "N 0.00 1.83 2.47 0.00", "N 1.57 -0.91 -2.62 0.04", "N -1.57 -0.91 -2.62 0.04", "N 0.00 1.82 -2.62 0.04", "Al 0.00 -1.79 3.01 0.00", "Al 1.55 0.90 3.01 0.00", "Al -1.55 0.90 3.01 0.00"]}, "spin_on_all_atoms_by_element": {"HSE06": {"Al": 0.06, "H": 0.51, "N": 0.42}, "DD-PBE0": {"Al": 0.06, "H": 0.51, "N": 0.42}, "r²SCAN": {"Al": 0.06, "H": 0.49, "N": 0.44}, "PBEsol": {"Al": 0.09, "H": 0.45, "N": 0.46}, "PBEsol on the mesh": {"Al": 0.09, "H": 0.45, "N": 0.46}}, "isotopes": {"¹H": {"I": "1/2", "γ/2π_MHz/T": 42.577, "natural_abundance_percent": 99.9885, "tests_on_radicals": {"with s-like spin": {"all_electron_a_in_HSE06_MHz": 1440, "VASP's_error_percent": {"HSE06": 0, "r²SCAN": 1, "PBEsol": 0}}}}, "²⁷Al": {"I": "5/2", "γ/2π_MHz/T": 11.103, "Q_barn": 0.1466, "natural_abundance_percent": 100.0, "tests_on_radicals": {"with s-like spin": {"all_electron_a_in_HSE06_MHz": 640, "VASP's_error_percent": {"HSE06": -1, "r²SCAN": -5, "PBEsol": 0}}, "with pure p spin": {"all_electron_a_in_HSE06_MHz": -118, "VASP's_error_percent": {"HSE06": 4, "r²SCAN": 11, "PBEsol": -4}}, "VASP's_error_in_b_in_HSE06_percent": 0}}, "¹⁴N": {"I": "1", "γ/2π_MHz/T": 3.078, "Q_barn": 0.02044, "natural_abundance_percent": 99.632, "tests_on_radicals": {"with s-like spin": {"all_electron_a_in_HSE06_MHz": 127, "VASP's_error_percent": {"HSE06": 2, "r²SCAN": 13, "PBEsol": 5}}, "with pure p spin": {"all_electron_a_in_HSE06_MHz": 26.2, "VASP's_error_percent": {"HSE06": 6, "r²SCAN": 67, "PBEsol": 22}}, "VASP's_error_in_b_in_HSE06_percent": 3}}}, "about_the_shells": "No symmetry was imposed on the runs. The approximate point group has those of the crystal's operations that keep the nearby atoms within 0.07 Å (0.2 Å in a flexible network, if its bonds match), and the main spins and their couplings within 15%, in HSE06 or on a mesh if one was run. Spins and tensors are averaged over it, since the supercell and its k-point often have less symmetry than the defect. Where they split like nuclei by more than that, the group found is too low. A shell is the nuclei of one element that lie about as far from the defect's middle and whose principal values match within about 5% of the largest, by symmetry or by chance. Its values are their mean, and its place, neighbours and axis are those of one of them. Only the defect's own atoms, those with the most spin and the most strongly coupled are given, and none that lies nearly as close to the defect's image in the next cell. The values are for one frozen structure, whose spin can be gathered on fewer atoms than ESR finds. A real centre that hops or tunnels between like distortions shows their average, and one on another of the host's sites may differ.", "approximate_point_group": "C3v", "shells": [{"nucleus": "¹H", "count": 1, "role": "the defect's own and the one with the most spin in HSE06", "place_Å": "0.00 0.00 -1.11", "neighbours": "3 Al at 2.00 to 2.01 Å, 3 N at 2.14 Å and 1 H at 2.22 Å", "spin_on_each_atom": {"HSE06": 0.513, "DD-PBE0": 0.511, "r²SCAN": 0.489, "PBEsol": 0.443, "PBEsol on the mesh": 0.438}, "spin_in_its_sphere_in_HSE06": {"s": 0.286, "p": 0.001}, "isotropic_a_MHz": {"HSE06": 1091, "DD-PBE0": 1088, "r²SCAN": 1082, "PBEsol": 907, "PBEsol on the mesh": 897}, "axial_b_MHz": {"HSE06": 1.49, "DD-PBE0": 1.49, "r²SCAN": 1.65, "PBEsol": 1.44, "PBEsol on the mesh": 1.46}, "principal_values_in_HSE06_MHz": [1094, 1089, 1089]}, {"nucleus": "¹H", "count": 1, "role": "the defect's own", "place_Å": "0.00 0.00 1.11", "from_the_nearest_atom_with_the_most_spin_Å": 2.22, "neighbours": "3 Al at 1.75 to 1.76 Å", "spin_on_each_atom": {"HSE06": 0.001, "DD-PBE0": 0.001, "r²SCAN": 0.003, "PBEsol": 0.009, "PBEsol on the mesh": 0.012}, "spin_in_its_sphere_in_HSE06": {"s": 0.001}, "isotropic_a_MHz": {"HSE06": 5.46, "DD-PBE0": 5.77, "r²SCAN": 10.3, "PBEsol": 21.0, "PBEsol on the mesh": 25.9}, "axial_b_MHz": {"HSE06": 3.95, "DD-PBE0": 3.94, "r²SCAN": 3.85, "PBEsol": 3.64, "PBEsol on the mesh": 3.63}, "principal_values_in_HSE06_MHz": [13.4, 1.51, 1.51], "axis_of_b_in_HSE06": "0.00 0.00 1.00"}, {"nucleus": "²⁷Al", "count": 3, "place_Å": "0.00 -3.63 0.50", "from_the_nearest_atom_with_the_most_spin_Å": 3.97, "neighbours": "4 N at 1.84 to 1.91 Å", "spin_on_each_atom": {"HSE06": 0.015, "DD-PBE0": 0.015, "r²SCAN": 0.016, "PBEsol": 0.017, "PBEsol on the mesh": 0.017}, "spin_in_its_sphere_in_HSE06": {"s": 0.005, "p": 0.009, "d": 0.002}, "isotropic_a_MHz": {"HSE06": 40.7, "DD-PBE0": 41.3, "r²SCAN": 44.7, "PBEsol": 47.8, "PBEsol on the mesh": 44.3}, "axial_b_MHz": {"HSE06": 3.86, "DD-PBE0": 3.89, "r²SCAN": 4.03, "PBEsol": 4.1, "PBEsol on the mesh": 4.19}, "principal_values_in_HSE06_MHz": [48.4, 36.8, 36.8], "axis_of_b_in_HSE06": "0.00 0.93 -0.36", "quadrupole_coupling_eQVzz/h_MHz": {"HSE06": 2.81, "DD-PBE0": 2.81, "r²SCAN": 2.73, "PBEsol": 2.69, "PBEsol on the mesh": 2.67}, "η_in_HSE06": 0.85}, {"nucleus": "¹⁴N", "count": 3, "place_Å": "0.00 -1.90 -0.14", "from_the_nearest_atom_with_the_most_spin_Å": 2.14, "neighbours": "4 Al at 1.84 to 1.92 Å", "spin_on_each_atom": {"HSE06": 0.085, "DD-PBE0": 0.085, "r²SCAN": 0.089, "PBEsol": 0.089, "PBEsol on the mesh": 0.091}, "spin_in_its_sphere_in_HSE06": {"s": 0.008, "p": 0.061}, "isotropic_a_MHz": {"HSE06": 19.4, "DD-PBE0": 19.3, "r²SCAN": 21.8, "PBEsol": 18.7, "PBEsol on the mesh": 18.0}, "core's_part_of_a_in_HSE06_MHz": -4.3, "axial_b_MHz": {"HSE06": 4.67, "DD-PBE0": 4.67, "r²SCAN": 4.95, "PBEsol": 4.7, "PBEsol on the mesh": 4.83}, "principal_values_in_HSE06_MHz": [28.7, 14.7, 14.7], "axis_of_b_in_HSE06": "0.00 0.93 -0.38", "quadrupole_coupling_eQVzz/h_MHz": {"HSE06": -0.53, "DD-PBE0": -0.53, "r²SCAN": -0.52, "PBEsol": -0.44, "PBEsol on the mesh": -0.45}, "η_in_HSE06": 0.74}, {"nucleus": "¹⁴N", "count": 3, "place_Å": "-1.57 -0.91 -2.62", "from_the_nearest_atom_with_the_most_spin_Å": 2.36, "neighbours": "4 Al at 1.88 to 1.90 Å", "spin_on_each_atom": {"HSE06": 0.045, "DD-PBE0": 0.045, "r²SCAN": 0.046, "PBEsol": 0.045, "PBEsol on the mesh": 0.045}, "spin_in_its_sphere_in_HSE06": {"s": 0.003, "p": 0.031}, "isotropic_a_MHz": {"HSE06": 6.46, "DD-PBE0": 6.41, "r²SCAN": 7.47, "PBEsol": 5.37, "PBEsol on the mesh": 4.9}, "core's_part_of_a_in_HSE06_MHz": -2.27, "axial_b_MHz": {"HSE06": 2.56, "DD-PBE0": 2.56, "r²SCAN": 2.65, "PBEsol": 2.41, "PBEsol on the mesh": 2.41}, "principal_values_in_HSE06_MHz": [11.6, 3.93, 3.88], "axis_of_b_in_HSE06": "0.68 0.39 0.62", "quadrupole_coupling_eQVzz/h_MHz": {"HSE06": 0.1, "DD-PBE0": 0.1, "r²SCAN": 0.12, "PBEsol": 0.1, "PBEsol on the mesh": 0.12}, "η_in_HSE06": 0.48}, {"nucleus": "²⁷Al", "count": 3, "place_Å": "0.00 -1.79 -2.01", "from_the_nearest_atom_with_the_most_spin_Å": 2.0, "neighbours": "4 N at 1.87 to 1.90 Å and 1 H at 2.00 Å", "spin_on_each_atom": {"HSE06": 0.002, "DD-PBE0": 0.002, "r²SCAN": 0.001, "PBEsol": 0.005, "PBEsol on the mesh": 0.005}, "spin_in_its_sphere_in_HSE06": {"s": -0.001, "p": -0.003, "d": 0.005}, "isotropic_a_MHz": {"HSE06": -9.99, "DD-PBE0": -9.6, "r²SCAN": -7.77, "PBEsol": -1.53, "PBEsol on the mesh": -1.26}, "axial_b_MHz": {"HSE06": 1.09, "DD-PBE0": 1.09, "r²SCAN": 0.92, "PBEsol": 1.3, "PBEsol on the mesh": 1.31}, "principal_values_in_HSE06_MHz": [-11.1, -11.1, -7.8], "axis_of_b_in_HSE06": "0.00 0.91 0.42", "quadrupole_coupling_eQVzz/h_MHz": {"HSE06": -1.12, "DD-PBE0": -1.11, "r²SCAN": -1.09, "PBEsol": -1.06, "PBEsol on the mesh": -1.06}, "η_in_HSE06": 0.4}, {"nucleus": "²⁷Al", "count": 3, "place_Å": "3.09 -1.78 -1.96", "from_the_nearest_atom_with_the_most_spin_Å": 3.67, "neighbours": "4 N at 1.87 to 1.90 Å", "spin_on_each_atom": {"HSE06": 0.003, "DD-PBE0": 0.003, "r²SCAN": 0.003, "PBEsol": 0.003, "PBEsol on the mesh": 0.003}, "spin_in_its_sphere_in_HSE06": {"d": 0.001}, "isotropic_a_MHz": {"HSE06": 3.55, "DD-PBE0": 3.63, "r²SCAN": 3.71, "PBEsol": 4.91, "PBEsol on the mesh": 3.41}, "axial_b_MHz": {"HSE06": 0.42, "DD-PBE0": 0.43, "r²SCAN": 0.43, "PBEsol": 0.43, "PBEsol on the mesh": 0.45}, "principal_values_in_HSE06_MHz": [4.4, 3.35, 2.91], "axis_of_b_in_HSE06": "0.75 -0.43 0.50", "quadrupole_coupling_eQVzz/h_MHz": {"HSE06": -1.31, "DD-PBE0": -1.31, "r²SCAN": -1.29, "PBEsol": -1.31, "PBEsol on the mesh": -1.31}, "η_in_HSE06": 0.07}, {"nucleus": "²⁷Al", "count": 3, "place_Å": "-1.56 -0.90 -4.50", "from_the_nearest_atom_with_the_most_spin_Å": 3.83, "neighbours": "4 N at 1.88 to 1.89 Å", "spin_on_each_atom": {"HSE06": 0.003, "DD-PBE0": 0.003, "r²SCAN": 0.003, "PBEsol": 0.004, "PBEsol on the mesh": 0.003}, "spin_in_its_sphere_in_HSE06": {"p": 0.001, "d": 0.001}, "isotropic_a_MHz": {"HSE06": 2.78, "DD-PBE0": 2.88, "r²SCAN": 3.06, "PBEsol": 4.26, "PBEsol on the mesh": 3.56}, "axial_b_MHz": {"HSE06": 0.54, "DD-PBE0": 0.55, "r²SCAN": 0.56, "PBEsol": 0.57, "PBEsol on the mesh": 0.58}, "principal_values_in_HSE06_MHz": [3.87, 2.35, 2.13], "axis_of_b_in_HSE06": "-0.10 -0.06 0.99", "quadrupole_coupling_eQVzz/h_MHz": {"HSE06": 0.6, "DD-PBE0": 0.59, "r²SCAN": 0.6, "PBEsol": 0.58, "PBEsol on the mesh": 0.53}}], "agreement_between_methods": {"about": "Each is against HSE06. The overlap is 1 − Σ|s − s′|/Σ(|s| + |s′|) over all atoms, and is 1 where their spins are the same. The counts and the mean are over the shells above that have a principal value of 5 MHz or more in HSE06, and the mean is of the changes' sizes, in the principal value whose axis lies nearest to that of HSE06's largest. DD-PBE0 has nearly HSE06's share of exact exchange in this host, so their agreement is little test.", "DD-PBE0": {"overlap_of_the_atoms'_spins": 1.0, "shells_with_the_same_sign_of_a": "6 of 6", "same_strongest_shell": true, "mean_change_in_the_largest_principal_value_percent": 1}, "r²SCAN": {"overlap_of_the_atoms'_spins": 0.97, "shells_with_the_same_sign_of_a": "6 of 6", "same_strongest_shell": true, "mean_change_in_the_largest_principal_value_percent": 15}, "PBEsol": {"overlap_of_the_atoms'_spins": 0.93, "shells_with_the_same_sign_of_a": "6 of 6", "same_strongest_shell": true, "mean_change_in_the_largest_principal_value_percent": 39}}, "host_crystal": {"space_group": "P6_3mc", "primitive_cell_Å": ["3.1071 0.0000 0.0000", "-1.5536 2.6908 0.0000", "0.0000 0.0000 4.9789"], "supercell_matrix": [[-4, 0, 0], [1, -2, 2], [2, 5, 0]], "nearest_image_Å": 12.4}, "run_times": ["a rough start in PBEsol or PBEsol+U, an HSE06 relaxation, and the couplings in HSE06 and then in the three other methods, and in PBEsol on a mesh, in VASP (162 atoms): 1,915 s on 16 vCPUs (AMD EPYC)."]}